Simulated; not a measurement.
{"formula": "Ca5PoSe4", "space_group": "I4/m", "property": "effective masses", "method": {"name": "r²SCAN+rVV10 without spin–orbit coupling or phonons, as the bare bands' conductivity masses, averaged over each edge's carriers at 300 K", "program": "The DFT code and BoltzTraP2 26.3.1", "known_error": "Without spin–orbit coupling, masses in compounds of Tl, Pb, Bi, Po or At can be far off, and in our tests on two lead chalcogenides were about four times the measured ones or more."}, "notes": ["A carrier's mass is the harmonic mean over directions.", "The distance to the next band is the least at one k-point, among the states within 0.1 eV of the edge.", "Spin–orbit coupling on its heavy atoms can change the masses markedly.", "Spin–orbit coupling splits a degenerate valence top, and can make the holes' density-of-states mass lighter.", "Coordinates of k are in the reciprocal axes of the conventional cell.", "The remaining notes are on the crystal's structure and ground state.", "Nearly all the compounds of Po from which the hull is built are copies of like elements' compounds, so a missing competing phase is likelier than usual.", "Without spin–orbit coupling, the gap in r²SCAN+rVV10 of a compound of Pb, Bi or Po can be far wider than the real one, as it is in PbTe and Bi₂Te₃.", "With spin–orbit coupling a gap in r²SCAN+rVV10 is usually too narrow, so it needn't be nearer the real one than the gap without."], "values": {"electron_mass_mₑ": 0.4, "electron_masses_by_direction_mₑ": {"in the ab plane": 0.42, "along c": 0.35}, "electron_density_of_states_mass_mₑ": 0.9, "effective_density_of_conduction_states_at_300_K_per_cm3": 2.2e+19, "conduction_bottom_at": "zone-boundary point k = (0.5, 0.5, 0)", "distance_to_the_next_conduction_band_eV": 0.52, "hole_mass_mₑ": 0.73, "hole_masses_by_direction_mₑ": {"in the ab plane": 0.66, "along c": 0.94}, "hole_density_of_states_mass_mₑ": 1.2, "effective_density_of_valence_states_at_300_K_per_cm3": 3.2e+19, "valence_top_at": "Γ", "distance_to_the_next_valence_band_eV": 0.0}, "structure": {"cell": {"a": 9.529, "c": 6.056}, "sites": [["Ca", "2a", 0, 0, 0], ["Ca", "8h", 0.1866, 0.3935, 0], ["Po", "2b", 0, 0, 0.5], ["Se", "8h", 0.1034, 0.6986, 0]], "relaxed_in": "r²SCAN+rVV10", "starting_structure": "a guess, made by putting other elements into another crystal's structure, with its cell estimated from like compounds, by learned potentials and a fit to DFT's volumes"}, "ground_state": {"method": "r²SCAN+rVV10", "program": "dft", "energy_above_hull_meV_per_atom": 36, "magnetic_order": "none"}, "notes_on_the_results": {"notes": ["Two bands meet at the valence top, to within 5 meV."]}, "run_times": {"this_property": ["r²SCAN+rVV10 single point with band energies (10 atoms, 32 k-points, bands at 31 k-points): 30 s on 4 vCPUs (Intel Xeon).", "r²SCAN+rVV10 single point with band energies, 5 runs (10 atoms, 32 k-points): from 12 s (bands at 164 k-points) to 40 s (bands at 260 k-points) on 16 vCPUs, summing to 2.2 min.", "BoltzTraP2, band interpolation and Boltzmann transport (10 atoms, 4 bands, 669 irreducible k-points): 13 s on 4 vCPUs (AMD EPYC).", "Together these used 38 vCPU-minutes."]}}